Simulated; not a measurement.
{"formula": "TiSe3", "space_group": "P2_1/m", "property": "pair of antisites", "of": {"defect": "Se and Ti on each other's sites", "ends_as": "another defect, in which an exchanged atom lies far from the site that it was given", "charge": 0}, "method": {"name": "r²SCAN+rVV10 supercell, relaxed in a fixed cell", "program": "dft", "known_error": "It wasn't checked against measurement; in our tests larger cells changed it by up to 0.52 eV, and may change it by more where the two atoms aren't neighbours or leave their sites."}, "notes": ["Two nearby atoms of unlike elements, from among Se and Ti, were exchanged in a supercell of 64 atoms that repeats every 11.7 Å, and all atoms were relaxed in the fixed cell.", "Only the neutral defect was calculated, though in a crystal with a gap a charged one may cost less.", "An element's sites are numbered in the order in which the structure lists them."], "caution": "The crystal's structure or ground state is in some doubt; see the notes after the results.", "structure": {"cell": {"a": 5.328, "b": 3.551, "c": 9.28, "beta": 97.81}, "sites": [["Ti", "2e", 0.2144, 0.25, 0.3443], ["Se", "2e", 0.0465, 0.25, 0.8203], ["Se", "2e", 0.6132, 0.25, 0.8277], ["Se", "2e", 0.7371, 0.25, 0.4504]], "relaxed_in": "r²SCAN+rVV10", "starting_structure": "a calculated one from the Alexandria database"}, "values": {"energy_to_exchange_two_nearby_atoms_eV": 2.97}, "ground_state": {"method": "r²SCAN+rVV10", "program": "dft", "energy_above_hull_meV_per_atom": 11, "magnetic_order": "none"}, "notes_on_the_results": {"notes": ["The cheapest pair that stays exchanged is Se1–Ti (2.62 Å), whose exchange takes 2.97 eV.", "The exchanged Ti ends 2.0 Å from the site that it was given, so the energy is that of what the swap turns into, and not of a plain pair of antisites. The distances that shorten by 0.4 Å or more, to under 3.6 Å, are 1 Se–Ti from 3.40 to 2.39 Å, 1 Se–Ti from 3.55 to 2.46 Å, 1 Se–Ti from 4.66 to 2.73 Å, 1 Ti–Ti from 4.76 to 3.44 Å, 1 Se–Ti from 3.94 to 3.50 Å, 1 Se–Se from 5.33 to 3.37 Å and 2 more, which may include new bonds. In all, 1 Ti and 1 Se move by 1.8 to 2.0 Å.", "The crystal's gap in r²SCAN+rVV10 is 0.18 eV, and the swap leaves 1.0 electrons in it, about 0.1 eV above the valence band (from −0.2 to 0.4 eV in this cell), and 1.0 empty states in it, about 0.1 eV above the valence band (from −0.2 to 0.4 eV in this cell).", "One Se lies 6.8 Å away, about as far as the supercell reaches, yet its bond to one Se, which is 5.4 Å from the defect, goes from 2.32 to 2.44 Å. So the distortion may be that of the defect and its copies together, and a lone one's may differ. A learned potential (PET-OMat) gave DFT its first guesses. It also pushed the atoms around this pair to look for other minima, and the lowest that it reached in that way led DFT to the form that counts. Also relaxed: Se1–Ti (2.62 Å) from its first guess, 0.29 eV higher; Se2–Ti (5.39 Å), 1.30 eV higher; Se3–Ti (4.55 Å), 1.41 eV higher; Se3–Ti (4.54 Å), 1.42 eV higher; Se3–Ti (2.59 Å), 2.01 eV higher; Se2–Ti (4.70 Å), 2.06 eV higher; Se3–Ti (2.85 Å), 2.51 eV higher; Se3–Ti (2.83 Å), 2.56 eV higher. Se2–Ti (2.64 Å) and Se2–Ti (4.82 Å) don't count, since on relaxing one of the two atoms goes back to its own site, or to another site of its element, or a like atom takes the site that it left.", "The remaining notes are on the crystal's structure and ground state.", "In r²SCAN+rVV10, a gap as narrow as this crystal's is often half the real one, or less."]}, "run_times": {"this_property": ["The learned potential PET-OMat, relaxations of a supercell with an antisite pair, 2 runs (64 atoms, 5 defect positions): 73 to 77 s each on 16 vCPUs (AMD EPYC).", "r²SCAN+rVV10 relaxation in a fixed cell, 14 runs (64 atoms, 2×2×2 k-mesh): from 33 s (6 steps) to 5.2 min (28 steps) on 16 vCPUs (AMD EPYC), summing to 24 min.", "r²SCAN+rVV10 single point, 25 runs (64 atoms): from 46 s (2×2×2 k-mesh, spin-polarised) to 2.6 min (32 k-points, spin-polarised) on 16 vCPUs, summing to 32 min.", "r²SCAN+rVV10 single point (8 atoms, 64 k-points): 13 s on 4 vCPUs (Intel Xeon Platinum 8375C).", "r²SCAN+rVV10 single point (8 atoms, 256 k-points): 13 s on 4 vCPUs (Intel Xeon 6975P-C).", "Together these used 16 vCPU-hours.", "Its runs, timed or not, include those on the perfect crystal."]}}